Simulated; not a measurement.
{"formula": "PbTaSe2", "space_group": "P-6m2", "property": "relaxed structure and ground state", "method": {"name": "vdW-DF-cx", "program": "VASP 6.6.1", "in_general": "The crystal is relaxed with density functional theory in VASP, a plane-wave PAW code, using vdW-DF-cx, a nonlocal van der Waals functional, with spin. DFT starts from a learned potential's guess (PET-MAD or PET-OMat) where that lies near the starting structure, and from the starting structure too where the guess goes far. A few collinear magnetic orders are tried wherever a moment survives, and the relaxation keeps the starting symmetry unless such an order lowers it. All this is at 0 K, for perfectly ordered crystals, without zero-point energy, spin–orbit coupling or a Hubbard U. VASP gives the energies, forces and stresses, and our own optimiser moves the atoms and the cell, with the stress corrected for the finite cutoff."}, "structure": {"cell": {"a": 3.43, "c": 9.372}, "sites": [["Pb", "1a", 0, 0, 0], ["Ta", "1d", "1/3", "2/3", 0.5], ["Se", "2g", 0, 0, 0.3224]], "relaxed_in": "vdW-DF-cx", "starting_structure": "a measured one from the Crystallography Open Database", "before_relaxation": {"space_group": "P-6m2", "cell": {"a": 3.44, "c": 9.35}, "sites": [["Pb", "1a", 0, 0, 0], ["Ta", "1d", "1/3", "2/3", 0.5], ["Se", "2g", 0, 0, 0.31]]}}, "values": {"volume_Å3_per_atom": 23.87, "density_g_per_cm3": 9.5, "formation_energy_eV_per_atom": -0.665, "band_gap_eV": 0.0, "magnetic_order": "none"}, "measured": ["Measured at an unlisted temperature: a = 3.440 Å and c = 9.350 Å (Physica B and C (Netherland) 99, 121, 1980; COD 1537921). The relaxed volume is 0.3% smaller. In the measured cell, the relaxed fractional coordinates put every atom within 0.12 Å of its measured place. One Pb atom's 2 nearest Se in the measured crystal lie at a mean of 2.90 Å, and in the relaxed one the same atoms lie at a mean of 3.02 Å. Either the calculation or the measurement may be at fault, since published coordinates are often much less sure than the cell."], "notes_on_the_results": {"notes": ["Relaxed PbTaSe₂: space group P-6m2, 4 atoms in the primitive cell, 23.87 Å³ per atom, 9.50 g/cm³", "Neighbours: Pb has 2 Se at 3.02 Å (180° apart) and 6 Pb at 3.43 Å. Ta has 6 Se at 2.59 Å and 6 Ta at 3.43 Å [TaSe₆ trigonal prism]. Se has 3 Ta at 2.59 Å and 1 Pb at 3.02 Å.", "DFT ends in this structure both from the starting structure and from a learned potential's guess.", "Formation energy: −0.665 eV per atom, from fcc Pb (space group Fm-3m), bcc Ta (space group Im-3m) and trigonal Se (space group P3_121).", "Magnetism: no moments. No lower state came from starting with parallel spins.", "Band gap (vdW-DF-cx): none, so it is a metal. The density of states at the Fermi level, averaged over about 0.1 eV, is 0.46 per eV per atom."]}, "run_times": {"this_calculation": ["VASP, vdW-DF-cx single point, 4 runs (4 atoms, light settings): from 31 s (54 k-points, spin-polarised) to 47 s (324 k-points, spin-polarised) on 16 vCPUs (Intel Xeon), summing to 2.4 min.", "The learned potential PET-OMat, finite-difference Hessian to precondition DFT's relaxation, 3 runs (4 atoms): 7 to 8 s each on 4 vCPUs (Intel Xeon), summing to 22 s.", "VASP, vdW-DF-cx relaxation, 3 runs (4 atoms): from 73 s (324 k-points, 4 steps) to 3.0 min (1,536 k-points, 3 steps) on 16 vCPUs, summing to 5.6 min.", "VASP, vdW-DF-cx single point with band energies (4 atoms, 720 k-points, bands at 120 k-points): 66 s on 16 vCPUs (AMD EPYC).", "Together these used 2.4 vCPU-hours."]}}